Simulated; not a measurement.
{"formula": "Sc4CP", "space_group": "C2/c", "property": "magnetic ground state among collinear orders", "method": {"name": "r²SCAN", "program": "dft", "known_error": "On metals with no moment on V to Ni or in an f shell in our tests, it told rightly whether a magnet has a net moment or is an antiferromagnet in 4 of 7, gave moments to 7 of 18 that have no magnetic order, and made weak magnets' moments several times too large. Its competing phases and elements may have used any of our builds. Put on one zero, their energies agreed within 0.13 meV per atom in nine of ten, but about one magnetic run in fifty ended in another state."}, "notes": ["The moments are spins alone, and a site's is that within a sphere whose radius is about 0.4 of its atom's shortest bond.", "A label such as Sc1 counts that element's sites, in the structure's order.", "The polarisation is averaged over about 0.1 eV."], "caution": "Some of these results are doubtful; see the notes after them.", "values": {"magnetic_order": "ferromagnetic", "kind_of_order_is_decided_in_this_method": false, "net_moment_μB_per_formula_unit": 0.73, "magnetisation_T": 0.073, "site_moments_μB": {"Sc1": 0.1, "Sc2": 0.05}, "spin_polarisation_at_fermi_level_percent": 26, "list_of_orders": [{"order": "parallel spins", "energy_meV_per_magnetic_atom": 0}, {"order": "no moments", "energy_meV_per_magnetic_atom": 4.2}]}, "structure": {"cell": {"a": 7.173, "b": 13.393, "c": 5.941, "beta": 124.91}, "sites": [["Sc", "8f", 0.1934, 0.1911, 0.2163], ["Sc", "8f", 0.2259, 0.0537, 0.7187], ["C", "4e", 0, 0.0645, 0.25], ["P", "4e", 0, 0.5837, 0.25]], "relaxed_in": "r²SCAN", "starting_structure": "a calculated one from the Alexandria database"}, "ground_state": {"method": "r²SCAN", "program": "dft", "energy_above_hull_meV_per_atom": 90}, "notes_on_the_results": {"notes": ["By their coarse meshes of k-points, the list's energies can be several meV off.", "The magnetic order is undecided, since the lowest states are too close to rank with confidence. One of them has no moments, and the values are for another. DFT often gives a metal weak moments that the real one lacks, so this one's may not be real.", "No state is clearly lower than this one, of those found from eight collinear starts. The list's distances and energies, per Sc, are from rougher runs with fewer k-points, on the structure relaxed from parallel spins. With the two compared states relaxed and with the full k-points, the best other state lies 3.6 meV per Sc higher. One rougher run, whose opposed spins are slight within the atomic spheres, ended 1.0 meV per Sc above parallel spins, and isn't counted among the other states."]}}